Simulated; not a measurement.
{"formula": "Nb2W3Mo6", "space_group": "C2/m", "property": "orbital make-up of the electronic states", "method": {"name": "r²SCAN, with Löwdin's projections of the states", "program": "our DFT code", "known_error": "In our tests on 61 crystals, our DFT code and VASP agreed within 0.05 eV on a centre and 1 point on a share nine times in ten, but another choice of orbitals often changes a share by 10 to 60% of itself, and typically moves a centre by 0.1 eV, or by 0.3 for an early metal's d and 0.7 for a metal's p."}, "notes": ["Our DFT code projects the states on free atoms' orbitals, made orthogonal by Löwdin's method, and our own script averages over energy, so counts and shares are approximate.", "A shell's centre is the mean energy of the middle 80% of its filled states, over all its element's atoms, and its marks are the means around their 10% and 90% points. Its count includes its share of the bonds, so a formally empty shell has one too.", "Energies are from the Fermi level, and states are counted down to −17 eV. A shell may have gaps between its marks, so its centre is a mean and needn't be a level. Weight in a distant band can pull a mark far out, and the centre too.", "Densities of states are of both spins, and are converged to about 5%, except beside narrow peaks and in dips. Those at the Fermi level are averaged over about 0.1 eV, so beside a steep edge they take in its tail.", "The rest of the states lies in shells that aren't named, such as most elements' outer s, or in no orbital, as between the atoms. Most metals' empty p shells aren't projected on, so their neighbours' counts and shares take in part of that weight.", "These states are calculated without spin–orbit coupling, which would split W 5d."], "structure": {"cell": {"a": 28.601, "b": 4.496, "c": 2.756, "beta": 93.67}, "sites": [["Nb", "4i", 0.4529, 0, 0.6366], ["W", "2a", 0, 0, 0], ["W", "4i", 0.1829, 0, 0.4552], ["Mo", "4i", 0.093, 0, 0.7284], ["Mo", "4i", 0.2726, 0, 0.1806], ["Mo", "4i", 0.3619, 0, 0.9151]], "relaxed_in": "r²SCAN", "starting_structure": "a calculated one from the Alexandria database"}, "values": {"filled_shells": {"Nb 4d": {"electrons_per_atom": 4.2, "centre_eV": -2.31, "lower_mark_eV": -4.3, "upper_mark_eV": -0.7}, "W 5d": {"electrons_per_atom": 4.9, "centre_eV": -2.78, "lower_mark_eV": -4.7, "upper_mark_eV": -1.0}, "Mo 4d": {"electrons_per_atom": 5.2, "centre_eV": -2.81, "lower_mark_eV": -4.7, "upper_mark_eV": -1.0}}, "states_at_the_fermi_level_per_eV_per_atom": 0.48, "mean_states_per_eV_per_atom_in_ranges_from_the_fermi_level": {"−1.5 to 0 eV": 0.8, "−0.3 to 0 eV": 0.48, "0 to 0.3 eV": 0.48, "0 to 1.5 eV": 0.74}, "shares_at_the_fermi_level_percent": {"Mo 4d": 47, "W 5d": 21, "Nb 4d": 16, "the rest": 16}, "states_at_the_fermi_level_per_eV_per_atom_of_its_element": {"Nb 4d": 0.41, "W 5d": 0.37, "Mo 4d": 0.41}}, "ground_state": {"method": "r²SCAN", "program": "our DFT code", "energy_above_hull_meV_per_atom": 42, "magnetic_order": "none"}, "notes_on_the_results": {"notes": ["Within 1.5 eV of the Fermi level the density of states, per eV and atom and averaged over about 0.1 eV, is highest (1.44) at the lower end of that range. Within 1.5 eV of the Fermi level it is lowest (0.47) at +0.10 eV."]}, "run_times": {"this_property": ["Our DFT code, r²SCAN single point with density of states (11 atoms, 832 k-points, 5,400-point k-mesh for the density of states): 1.8 min on 16 vCPUs (AMD EPYC)."]}}